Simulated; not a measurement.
{"formula": "MgSiAsP", "space_group": "I2_12_12_1", "property": "point defect", "of": {"defect": "interstitial H"}, "method": {"name": "HSE06 supercell at one k-point, with the atoms held where r²SCAN left them after a search in PBEsol, and corrected for its size", "program": "VASP 6.6.1, with our DFT code for the band gap and the permittivities, and pydefect 0.10.1 for the correction", "known_error": "Hydrogen's levels were 0.09 eV from measured ones on average in eight semiconductors."}, "notes": ["Charges from +1 to −1 were calculated, in a supercell of 48 atoms whose images lie 10.6 Å apart. There, at one mean-value k-point, away from Γ, VASP relaxed eleven defect structures with PBEsol, and then, with r²SCAN, the best at each charge that the defect held. A relaxation stops, often at its first step in the second functional, once it is predicted to gain under 4 meV more in the first or 8 meV in the second, and that gain is counted. One that runs out of steps may have up to 50 meV left. The size correction (after Kumagai and Oba) uses a static permittivity of 10.3 to 10.7 by axis.", "Only its likeliest places were calculated, so a lower one may have been missed. Only the nearest neighbours are listed, so longer bonds may be left out.", "The remaining notes are on the crystal's structure and ground state.", "The gap in r²SCAN is typically 20 to 30% too narrow, by our tests."], "structure": {"cell": {"a": 5.78, "b": 5.853, "c": 10.44}, "sites": [["Mg", "4c", 0, 0.25, 0.1172], ["Si", "4c", 0, 0.25, 0.621], ["As", "4a", 0.2838, 0, 0.25], ["P", "4b", 0.25, 0.5452, 0]], "relaxed_in": "r²SCAN", "starting_structure": "a calculated one, made by putting other elements into a structure from the Materials Project or the Crystallography Open Database and relaxing it with the learned potential PET-OMat"}, "values": {"host_band_gap_eV": 1.89, "stable_charges": [1, -1], "transition_levels": [{"charges": "+1/-1", "above_valence_band_eV": 1.38, "below_conduction_band_eV": 0.51}]}, "ground_state": {"method": "r²SCAN", "program": "our DFT code", "energy_above_hull_meV_per_atom": 5, "magnetic_order": "none"}, "notes_on_the_results": {"notes": ["VASP then ran HSE06 on three of the defect's structures and on the perfect cell, with the atoms held. Those are the states that were stable in r²SCAN or might become so, and the hybrid hasn't tested any other charge. The valence-band top is the perfect cell's highest level, moved by r²SCAN's step from its k-point to the true top, and the gap of 1.9 eV is HSE06's by our DFT code.", "As the Fermi level rises through the gap, the defect's charge goes from +1 to −1. (+1/−1) lies 1.38 eV above the valence-band top and 0.51 eV below the conduction-band bottom. It takes more than one electron at once (negative U), and there the charge 0 lies 0.47 eV higher by a hydrogen-like estimate.", "Counting from the valence-band top, the study from r²SCAN's energies, in the same gap, has (+1/−1) at 1.33 eV.", "At a charge of +1, it has 1 P at 1.41 Å. At a charge of −1, it has 1 Si at 1.61 Å and 1 Mg at 2.15 Å."]}, "run_times": {"this_property": ["Our DFT code, r²SCAN single point (8 atoms, 72 k-points): 10 s on 4 vCPUs (AMD EPYC).", "Our DFT code, HSE06 single point with band energies (8 atoms, 4×4×4 k-mesh, bands at 3 k-points): 42 s on 16 vCPUs (AMD EPYC).", "Our DFT code, r²SCAN single point with band energies (8 atoms, 5×5×5 k-mesh, bands at 4 k-points): 11 s on 4 vCPUs (AMD EPYC).", "Our DFT code, r²SCAN DFPT Γ-point phonons, permittivity and Born charges with their ground state (8 atoms, 96 k-points, further k-points of its own for the field's response): 31 s on 16 vCPUs (AMD EPYC).", "pydefect, finite-size charge corrections, 13 runs: 2 to 4 s each on 4 vCPUs, summing to 33 s.", "Its runs, timed or not, include those on the perfect crystal, and the semilocal search for the defect's structures."]}}